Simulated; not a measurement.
{"formula": "Ca2Sc4Sb3O2", "space_group": "I4/mmm", "property": "electric field gradients and quadrupole couplings", "method": {"name": "r²SCAN", "program": "dft", "known_error": "In our tests on 74 crystals, none a known magnet or with a U, 83 quadrupole couplings lay typically 10% from the measured ones, but small ones can be far off, and in four salts with nearly degenerate d orbitals Fe's Mössbauer splittings were mostly 1.6 to 3 times too large."}, "notes": ["The gradients are for atoms at rest. Vzz is the tensor's principal value of largest size. A coupling is the size of eQVzz/h, for the isotope's tabulated quadrupole moment Q (Stone, IAEA, INDC(NDS)-0833, 2021). A site's number counts its element's sites in the structure's order.", "Spin–orbit coupling is left out, which can move the gradients at and beside Sb. In our tests it moved some heavy elements' by next to nothing, and Bi's in Bi₂Se₃ by over half.", "The gradients are those of the magnetic state, whose order, uneven filling of the orbitals or slight distortion can give a site a gradient or an asymmetry that the structure's symmetry forbids. Where it makes a site's atoms differ, the largest is given. An NQR line leaves out the hyperfine field of that order, which would split it."], "caution": "Some of these results are doubtful; see the notes after them.", "structure": {"cell": {"a": 4.394, "c": 24.333}, "sites": [["Ca", "4e", 0, 0, 0.3068], ["Sc", "8g", 0, 0.5, 0.0816], ["Sb", "2a", 0, 0, 0], ["Sb", "4e", 0, 0, 0.1718], ["O", "4e", 0, 0, 0.4089]], "relaxed_in": "r²SCAN", "starting_structure": "a calculated one from the Alexandria database"}, "values": {"sites": {"Ca": {"Vzz_1e21_V_per_m2": -0.72, "asymmetry": 0.0, "isotope": "43Ca", "quadrupole_coupling_size_MHz": 0.708, "highest_NQR_line_MHz": 0.152}, "Sc": {"Vzz_1e21_V_per_m2": -3.69, "asymmetry": 0.96, "isotope": "45Sc", "quadrupole_coupling_size_MHz": 19.6, "highest_NQR_line_MHz": 3.79}, "Sb1": {"Vzz_1e21_V_per_m2": 4.06, "asymmetry": 0.0, "Vzz_axis": "along c", "isotope": "121Sb", "quadrupole_coupling_size_MHz": 53.3, "highest_NQR_line_MHz": 16.0}, "Sb2": {"Vzz_1e21_V_per_m2": 3.96, "asymmetry": 0.0, "Vzz_axis": "along c (towards a neighbouring Ca)", "isotope": "121Sb", "quadrupole_coupling_size_MHz": 52.0, "highest_NQR_line_MHz": 15.6}, "O": {"Vzz_1e21_V_per_m2": -0.59, "asymmetry": 0.0, "isotope": "17O", "quadrupole_coupling_size_MHz": 0.368, "highest_NQR_line_MHz": 0.11}}}, "ground_state": {"method": "r²SCAN", "program": "dft", "energy_above_hull_meV_per_atom": 43, "magnetic_order": "ferromagnetic", "kind_of_order_is_decided_in_this_method": false}, "notes_on_the_results": {"notes": ["By Löwdin's projections, Sb1's p orbital along the axis of Vzz holds 1.33 electrons, and the two across it 1.42 each on average; Sb2's p orbital along the axis of Vzz holds 1.40 electrons, and the two across it 1.40 each on average. These counts move charge from anions to cations, so they compare only between sites with like neighbours, and to about 0.03 electron. In our tests an imbalance of under 0.2 electron followed the gradient poorly.", "At Ca, Sc and O, a coarser mesh of k-points may change the gradient by up to a quarter, or by 0.04 × 10²¹ V/m² where it is small.", "Where the asymmetry is near 1, Vzz's sign and axis say little.", "The remaining notes are on the crystal's structure and ground state.", "The magnetic order is undecided, since the lowest states are too close to rank with confidence. DFT often gives a metal weak moments that the real one lacks, so this one's may not be real."]}, "run_times": {"this_property": ["r²SCAN single point with electric field gradients, 2 runs (11 atoms, spin-polarised): 21 s (400 k-points) and 22 s (800 k-points) on 16 vCPUs (AMD EPYC).", "r²SCAN single point (11 atoms, 400 k-points, spin-polarised): 26 s on 16 vCPUs (AMD EPYC).", "Together these used 18 vCPU-minutes."]}}